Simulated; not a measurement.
{"formula": "GaVI4", "space_group": "P2/m", "property": "relaxed structure and formation energy", "method": {"name": "r²SCAN+U+rVV10 (U = 1 eV on V)", "program": "our DFT code", "known_error": "On oxides and halides with a U in our tests, it missed measured formation enthalpies by 0.03 eV per atom and volumes by 2% on average. Its competing phases and elements may have used any of our builds. Put on one zero, their energies agreed within 0.13 meV per atom in nine of ten, but about one magnetic run in fifty ended in another state."}, "notes": ["A learned potential took the relaxation's first steps, and DFT finished it. No distortion of lower symmetry was looked for, except any that an order of spins or orbitals brings, so the crystal may be unstable against one.", "The values with spin–orbit coupling rest on a further run, with no atom moved and the spins started along c. All the others leave it out. In our tests on six compounds, our DFT code and VASP differed by 0.01 eV per atom on average in the coupling's effect on the formation energy.", "The hull is built from a list of measured and predicted phases of these elements, in the same method. Most of those were relaxed by a learned potential and then loosely by DFT, which in a few left the potential's cell as it was.", "The energies of the metals with a U, and of O₂, F₂ and Cl₂, each have a shift that is fitted to measured formation enthalpies.", "A label such as I1 counts that element's sites, in the structure's order.", "Our list of phases has no other structure of this formula, so none was compared.", "r²SCAN+U+rVV10 can choose the wrong magnetic order, or give one to a crystal that really has none."], "caution": "Some of these results are doubtful; see the notes after them.", "values": {"formation_energy_eV_per_atom": -0.569, "energy_above_hull_meV_per_atom": 68, "band_gap_eV": 0.0, "states_at_fermi_level_per_eV_per_atom": 0.24, "unenhanced_sommerfeld_coefficient_mJ_per_K2_per_mol_of_atoms": 0.57, "density_g_per_cm3": 5.21, "volume_Å3_per_atom": 33.36, "magnetic_order": "antiferromagnetic", "kind_of_order_is_decided_in_this_method": false, "net_moment_μB_per_formula_unit": 0.0, "formation_energy_with_spin_orbit_eV_per_atom": -0.554, "band_gap_with_spin_orbit_eV": 0.0, "states_at_fermi_level_with_spin_orbit_per_eV_per_atom": 0.25, "dimensions_of_bonding": 2, "is_polar": false, "nearest_neighbours_Å": {"V–I": 2.83, "Ga–I": 2.94}, "neighbours": {"Ga": "6 I (2 at 2.94 and 4 at 2.96 Å) [GaI₆ octahedron, angles 86 to 94°]", "V": "6 I (2 at 2.83 and 4 at 2.85 Å) [VI₆ octahedron]", "I1": "2 V at 2.85 Å and 1 Ga at 2.94 Å", "I2": "1 V at 2.83 Å and 2 Ga at 2.96 Å"}, "lowest_mixture_of_other_formulas": [{"formula": "GaI2", "space_group": "C2/m", "share_of_atoms": 0.5, "formation_energy_eV_per_atom": -0.499, "structure_is_by_analogy": true}, {"formula": "VI2", "space_group": "P-3m1", "share_of_atoms": 0.5, "formation_energy_eV_per_atom": -0.774, "structure_is_from": "the Materials Project"}], "energy_above_that_mixture_meV_per_atom": 68}, "structure": {"cell": {"a": 6.725, "b": 4.108, "c": 7.249, "beta": 91.37}, "sites": [["Ga", "1a", 0, 0, 0], ["V", "1f", 0, 0.5, 0.5], ["I", "2m", 0.2385, 0, 0.3447], ["I", "2n", 0.2474, 0.5, 0.8208]], "relaxed_in": "r²SCAN+U+rVV10 (U = 1 eV on V)", "before_relaxation": {"source": "a calculated one from the Alexandria database", "space_group": "P2/m", "cell": {"a": 7.167, "b": 4.153, "c": 7.535, "beta": 92.12}, "sites": [["Ga", "1a", 0, 0, 0], ["V", "1f", 0, 0.5, 0.5], ["I", "2m", 0.2151, 0, 0.3571], ["I", "2n", 0.2294, 0.5, 0.8045]]}}, "notes_on_the_results": {"notes": ["The states at the Fermi level are averaged over about 0.1 eV. Its bands overlap so little that this average may be what gives it most of them, so they and the Sommerfeld coefficient are only rough.", "Through its 6 I, Ga shares edges with 2 Ga and 4 V. Through its 6 I, V shares edges with 4 Ga and 2 V.", "The strongest bonds, judged by their lengths, form layers, and the shortest contact between those is I–I at 4.13 Å.", "The formation energy is relative to α-Ga, V's fitted energy and solid I₂.", "The GaI₂ in the mixture lies 15 meV per atom below a measured form, which is in space group R3c (COD 1537330).", "The magnetic order is undecided, since the lowest states are too close to rank with confidence.", "Occupations of the d shells' natural orbitals, out of 1 for each spin, with U = 1 eV on V: V, majority 0.99, 0.95 × 2, 0.22, 0.21 and minority 0.15, 0.14, 0.04 × 2, 0.03.", "The electrons with a U may settle in several states, and this is the lowest that a search found in this cell.", "It has no gap, as the valence and conduction bands overlap, by at least 0.19 eV.", "With spin–orbit coupling it has no gap, as the valence and conduction bands overlap by at least 0.20 eV. Without it there is none, as they overlap by at least 0.19 eV. The two overlaps come from different k-points, so a change in them needn't all be the coupling's.", "The crystal comes out as a metal with its U, which suits insulators: a U favours moments, and an order of charges or orbitals that would open a gap can be missed."]}, "run_times": {"relaxation_and_ground_state": ["The learned potential PET-OMat, first guess at the structure, which DFT may not use (6 atoms): 11 s on 4 vCPUs (AMD EPYC).", "Our DFT code, r²SCAN+U+rVV10 single point, 11 runs: from 9 s (6 atoms, 48 k-points, spin-polarised) to 55 s (6 atoms, 100 k-points, spin-polarised, light settings) on 4 vCPUs, summing to 3.1 min.", "Our DFT code, r²SCAN+U+rVV10 single point, 8 runs (spin-polarised, light settings): from 8 s (12 atoms, 50 k-points) to 15 s (12 atoms, 48 k-points) on 16 vCPUs, summing to 83 s.", "Our DFT code, r²SCAN+U+rVV10 search for the lowest filling of the orbitals, 2 runs (spin-polarised, light settings): 16 s (6 atoms, 12 k-points) and 20 s (12 atoms, 6 k-points) on 4 vCPUs (AMD EPYC).", "Our DFT code, r²SCAN+U+rVV10 relaxation, 6 runs (spin-polarised): from 17 s (6 atoms, 168 k-points, 8 steps) to 74 s (24 atoms, 112 k-points, 3 steps) on 16 vCPUs (AMD EPYC), summing to 3.7 min.", "Our DFT code, r²SCAN+U+rVV10 single point with band energies, 3 runs (12 atoms, 224 k-points, spin-polarised): from 23 s (bands at 10 k-points) to 47 s (bands at 177 k-points) on 16 vCPUs (AMD EPYC), summing to 98 s.", "Our DFT code, r²SCAN+U+rVV10 single point with density of states (12 atoms, 48 k-points, 384-point k-mesh for the density of states, spin-polarised): 31 s on 16 vCPUs (AMD EPYC).", "Our DFT code, r²SCAN+U+rVV10+SOC single point with density of states (12 atoms, 48 k-points, 384-point k-mesh for the density of states): 92 s on 16 vCPUs (AMD EPYC).", "Our DFT code, r²SCAN+U+rVV10+SOC single point with band energies (12 atoms, 48 k-points, bands at 14 k-points): 40 s on 16 vCPUs (AMD EPYC).", "Together these used 2.8 vCPU-hours."]}}